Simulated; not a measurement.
{"formula": "ScGa3N4", "space_group": "Cm", "property": "core-level binding energy in X-ray photoemission", "of": {"line": "Sc 2p3/2"}, "method": {"name": "HSE06 without the valence electrons' spin–orbit coupling, with a core electron taken out of one atom in a supercell of 64 atoms, and the valence electrons relaxed (ΔSCF)", "program": "dft", "known_error": "In our tests without moments, this calculation in HSE06 missed 25 measured lines of B to Ti by 0.45 eV on average, mostly on the low side."}, "notes": ["The hole leaves the supercell charged. The DFT code adds 0.38 eV for its periodic images, with the electrons' permittivity of 5.7 to 5.9 that it gives in r²SCAN.", "Counted from the valence band's top, an energy tells as much of that top as of the atom's charge, and a spectrum that is counted from the Fermi level would lie higher.", "The energies are the calculation's own, with no measured line to set their scale. In the supercell, the DFT code's search for a lower state of the electrons was off. Satellites, vibrations and surfaces are left out.", "The remaining notes are on the crystal's structure and ground state.", "The gap in r²SCAN is typically 20 to 30% too narrow, by our tests."], "values": {"binding_energy_from_the_valence_band_top_eV": 396.95, "counted_from": "the valence band's top"}, "structure": {"cell": {"a": 11.922, "b": 3.263, "c": 5.664, "beta": 118.33}, "sites": [["Sc", "2a", 0, 0, 0], ["Ga", "2a", 0.2433, 0, 0.9038], ["Ga", "2a", 0.4974, 0, 0.4916], ["Ga", "2a", 0.7493, 0, 0.4161], ["N", "2a", 0.057, 0, 0.7067], ["N", "2a", 0.3067, 0, 0.3015], ["N", "2a", 0.5645, 0, 0.242], ["N", "2a", 0.8014, 0, 0.8011]], "relaxed_in": "r²SCAN", "starting_structure": "an ordered model of a disordered alloy, made by putting other elements into a structure from the Materials Project or the Crystallography Open Database and relaxing it with the learned potential PET-OMat"}, "ground_state": {"method": "r²SCAN", "program": "dft", "energy_above_hull_meV_per_atom": 135, "magnetic_order": "none"}, "notes_on_the_results": {"notes": ["The same calculation in plain r²SCAN gives 399.80 eV. Part of that difference is the core's own, and alike in all of the element's crystals.", "The energies include +0.09 eV, by which a finer search of the k-points moves their zero in the ground state's own functional."]}, "run_times": {"this_property": ["HSE06 single point (8 atoms, 64 k-points): 13 s on 16 vCPUs (AMD EPYC).", "r²SCAN DFPT permittivity and Born charges with their ground state (8 atoms, 200 k-points, further k-points of its own for the field's response): 13 s on 16 vCPUs (AMD EPYC).", "pydefect, image-charge correction: 1 s on 4 vCPUs (Intel Xeon).", "HSE06 ΔSCF core-level binding energy from a ground state and a spin-polarised core-hole run (64 atoms, 8 k-points): 31 min on 16 vCPUs (AMD EPYC).", "r²SCAN single point (8 atoms, 64 k-points): 7 s on 4 vCPUs (AMD EPYC).", "r²SCAN ΔSCF core-level binding energy from a ground state and a spin-polarised core-hole run (64 atoms, 8 k-points): 69 s on 16 vCPUs (AMD EPYC).", "Together these used 8.8 vCPU-hours."]}}